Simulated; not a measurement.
{"formula": "CaAcAgTe3", "space_group": "P2_1/m", "property": "point defect", "of": {"defect": "Ac vacancy"}, "method": {"name": "HSE06 supercell at one k-point, with the atoms held where r²SCAN+rVV10 left them after a search in PBEsol, and corrected for its size", "program": "VASP 6.6.1, with our DFT code for the band gap and the permittivities, and pydefect 0.10.1 for the correction", "known_error": "This sort of defect wasn't checked systematically, but donors' levels deeper than 0.1 eV were 0.3 eV from measured ones on average, and anion vacancies' 0.5 eV."}, "notes": ["Charges from +3 to −3 were calculated, in a supercell of 48 atoms whose images lie 11.8 Å apart. There, at one mean-value k-point, away from Γ, VASP relaxed 35 defect structures with PBEsol, and then, with r²SCAN+rVV10, the best at each charge that the defect held. A relaxation stops, often at its first step in the second functional, once it is predicted to gain under 4 meV more in the first or 8 meV in the second, and that gain is counted. One that runs out of steps may have up to 50 meV left. The size correction (after Kumagai and Oba) uses a static permittivity of 12.0 to 15.8 by axis.", "At a charge of −1 or above, the vacancy's holes can bond the anions around it in many ways. So further starting structures brought those anions together, or moved one towards the empty site. The most promising new structures, if any, were also relaxed in r²SCAN+rVV10, and count where it finds them clearly lower. A still lower one isn't ruled out.", "Only the nearest neighbours are listed, so longer bonds may be left out.", "The remaining notes are on the crystal's structure and ground state.", "r²SCAN+rVV10 puts Cu's and Ag's filled d levels too high, so such a compound's gap is typically 0.6 to 1.1 eV too narrow, and can close.", "With spin–orbit coupling a gap in r²SCAN+rVV10 is usually too narrow, so it needn't be nearer the real one than the gap without."], "caution": "Some of these results are doubtful; see the notes after them.", "structure": {"cell": {"a": 9.079, "b": 4.47, "c": 9.881, "beta": 103.24}, "sites": [["Ag", "2e", 0.0786, 0.25, 0.0779], ["Ca", "2e", 0.6677, 0.25, 0.6609], ["Ac", "2e", 0.1873, 0.25, 0.7414], ["Te", "2e", 0.093, 0.25, 0.3696], ["Te", "2e", 0.5739, 0.25, 0.3353], ["Te", "2e", 0.7505, 0.25, 0.9899]], "relaxed_in": "r²SCAN+rVV10", "starting_structure": "a calculated one from the Alexandria database"}, "values": {"host_band_gap_eV": 1.48, "stable_charges": null, "transition_levels": [{"charges": "+1/-3", "above_valence_band_eV": null, "below_conduction_band_eV": null}]}, "ground_state": {"method": "r²SCAN+rVV10", "program": "our DFT code", "energy_above_hull_meV_per_atom": 21, "magnetic_order": "none"}, "notes_on_the_results": {"notes": ["VASP then ran HSE06 on four of the defect's structures and on the perfect cell, with the atoms held. Those are the states that were stable in r²SCAN or might become so, and the hybrid hasn't tested any other charge. The valence-band top is the perfect cell's highest level, moved by r²SCAN's step from its k-point to the true top, and the gap of 1.5 eV is HSE06's by our DFT code. These values leave out spin–orbit coupling, which narrows the ground state's gap by 0.21 eV.", "As the Fermi level rises through the gap, the defect's charge seems to go from +1 to −3. (+1/−3) isn't settled: at a charge of −2, no state was found that holds its hole, but with a calculated band mass of 0.54 free-electron masses that would be bound too tightly for a hydrogen-like model. Whatever that state's energy, the charges −1 and −3 cross 0.37 eV above the valence-band top and 1.10 eV below the conduction-band bottom. The charge of +1 may not be stable at all, since the state at a charge of −2 may lie lower.", "Counting from the valence-band top, the study from r²SCAN+rVV10's energies, in the same gap, has (+1/−3) unsettled at 0.40 eV.", "At a charge of −3, its 7 nearest Te (at first 3.32 to 3.58 Å away) move about 0.05 Å outwards, and its 3 nearest Ag (at first 3.68 to 4.00 Å away) move about 0.05 Å inwards. At a charge of +1, one Te atom nearby moves 2.6 Å towards the site, and then has 3 Te at 2.84 to 3.16 Å.", "These further numbers aren't settled. By HSE06's own states, at +1, 0, −1 and −3, (+1/−3) lies 0.44 eV above the valence-band top."]}, "run_times": {"this_property": ["Our DFT code, r²SCAN single point, 2 runs (12 atoms): 26 s (30 k-points) and 66 s (100 k-points) on 4 vCPUs (Intel Xeon).", "Our DFT code, r²SCAN single point with band energies (12 atoms, 30 k-points, bands at 68 k-points): 12 s on 16 vCPUs (AMD EPYC).", "Our DFT code, r²SCAN single point with band energies, 3 runs (12 atoms): from 30 s (30 k-points, bands at 20 k-points) to 34 s (48 k-points, bands at 4 k-points) on 4 vCPUs (Intel Xeon), summing to 98 s.", "Our DFT code, HSE06 single point with band energies (12 atoms, 30 k-points, bands at 3 k-points): 2.8 min on 32 vCPUs (Intel Xeon).", "Our DFT code, r²SCAN DFPT Γ-point phonons, permittivity and Born charges with their ground state (12 atoms, 72 k-points, 192-point k-mesh for the field's response in a reduced basis): 14 min on 16 vCPUs (AMD EPYC).", "pydefect, finite-size charge corrections, 43 runs: 2 to 4 s each on 4 vCPUs, summing to 1.9 min.", "Its runs, timed or not, include those on the perfect crystal, and the semilocal search for the defect's structures."]}}